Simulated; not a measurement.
{"formula": "AgAu2", "space_group": "Immm", "property": "dilute substitutional solute", "of": {"solute": "V"}, "method": {"name": "r²SCAN supercell, relaxed in a fixed cell and corrected for its strain", "program": "dft", "known_error": "In pure non-magnetic metals, plain r²SCAN missed 22 measured heats of solution by 0.13 eV on average and up to 0.5, 32 changes of volume by 0.6 Å³ and up to 3.8, with transition metals' the worst, and 18 bindings with a vacancy by 0.07 eV and up to 0.2, and all three heats at saturation were 0.3 to 0.7 eV too high; no compound was checked."}, "notes": ["One atom of V took the place of one of Ag or Au in a supercell of 48 atoms that repeats every 10.1 Å, and the atoms were relaxed in the fixed cell. Each of two unlike sites was calculated.", "The values leave out spin–orbit coupling."], "structure": {"cell": {"a": 2.885, "b": 4.16, "c": 8.716}, "sites": [["Ag", "2a", 0, 0, 0], ["Au", "4i", 0, 0, 0.3339]], "relaxed_in": "r²SCAN", "starting_structure": "a calculated one from the Alexandria database"}, "values": {"replaces": "Ag", "heat_of_solution_from_its_element_eV": 0.06, "chemical_potential_of_the_replaced_atom_for_that_heat_from_its_element_eV": -0.12, "heat_of_solution_at_saturation_eV": 0.48, "change_of_volume_Å3_per_solute_atom": -1.5, "solute_moment_μB": 2.6}, "ground_state": {"method": "r²SCAN", "program": "dft", "energy_above_hull_meV_per_atom": 4, "magnetic_order": "none"}, "notes_on_the_results": {"notes": ["Its heat of solution on Ag is 0.06 eV, counted from bcc V (space group Im-3m). That is for the growth of the host that favours the solute most, with a chemical potential, counted from the element at 0 K, of −0.12 eV for Ag, in equilibrium with solid AgAu₃ from the Materials Project and solid Ag₂Au₃ from OQMD. The heat would be 0.38 eV on Au, in the growth that favours each. At saturation the heat on Ag is 0.48 eV, with chemical potentials, counted from the elements at 0 K, of −0.42 eV for V and −0.12 eV for Ag, in equilibrium with solid AgAu₃ from the Materials Project, solid Ag₂Au₃ from OQMD and solid VAu₂ from the Materials Project. That heat depends on how stable solid Ag₂Au₃ really is, for which only a predicted structure was used. The higher the heat at saturation, the less dissolves.", "With the V on Ag, relaxing moves the nearest atoms: 2 Ag by 0.02 Å outwards; 10 Au by 0.04 Å inwards. The V stays on the site, and as nearest neighbours has 10 Au at 2.88 Å and 2 Ag at 2.90 Å. By the cell's stress and the host's bulk modulus, each atom of V would shrink the crystal by 1.5 Å³, or 9% of a mean atom's volume. The V has a moment of 2.57 μB. A real solute's may fluctuate or be screened, which this calculation can't show, and its size and heat depend on it. The cell has a net moment of 3.15 μB, along the solute's.", "On Au the V would change the volume by −1.4 Å³, has a moment of 2.62 μB, and has 7 Au at 2.84 Å and 5 Ag at 2.90 to 2.95 Å.", "No site between the atoms was calculated. Each cell was relaxed again after the V had been pushed 0.3 Å off its place, so that no symmetry could hold it. That gained no more than 0.02 eV. A lower form may still have been missed. Zero-point motion and the entropy of vibrations are left out."]}, "run_times": {"this_property": ["Choice of a supercell: 4 s on 16 vCPUs (AMD EPYC).", "r²SCAN single point, 3 runs (3 atoms, 3,072 k-points): 46 s to 2.1 min each on 4 vCPUs, summing to 4.1 min.", "r²SCAN single point, 4 runs (48 atoms, spin-polarised): from 48 s (3×3×3 k-mesh) to 13 min (192 k-points) on 16 vCPUs (Intel Xeon), summing to 23 min.", "r²SCAN relaxation in a fixed cell, 8 runs (48 atoms, 3×3×3 k-mesh): from 13 s (3 steps) to 17 min (spin-polarised, 5 steps) on 16 vCPUs, summing to 31 min.", "Together these used 14 vCPU-hours.", "Its runs, timed or not, include those on the perfect crystal, but not any shared ones behind its elements' energies and its competing phases."]}}